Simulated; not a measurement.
{"formula": "Zn4Se3S", "space_group": "R3m", "property": "band gap", "method": {"name": "HSE06, without phonons or spin–orbit coupling, but for the values that name the coupling", "program": "dft", "known_error": "In our tests on 150 semiconductors to which it gave 1 to 4 eV, HSE06 missed the measured gap by 0.3 eV on average, and was up to about 1 eV too narrow in ionic ones."}, "notes": ["The change that spin–orbit coupling makes to the gap is from HSE06 made self-consistent with it.", "In our tests on 16 gaps under 4 eV, HSE06 with the coupling was 0.2 eV narrower than measured on average, and it can be 1 eV narrower in an ionic crystal."], "values": {"band_gap_eV": 2.48, "gap_type": "direct", "valence_top_at": "Γ", "conduction_bottom_at": "Γ", "least_direct_gap_eV": 2.48, "band_gap_with_spin_orbit_eV": 2.34, "least_direct_gap_with_spin_orbit_eV": 2.34}, "structure": {"cell": {"a": 3.957, "c": 38.791}, "sites": [["Zn", "3a", 0, 0, 0], ["Zn", "3a", 0, 0, 0.2482], ["Zn", "3a", 0, 0, 0.4966], ["Zn", "3a", 0, 0, 0.7448], ["Se", "3a", 0, 0, 0.3114], ["Se", "3a", 0, 0, 0.5598], ["Se", "3a", 0, 0, 0.8082], ["S", "3a", 0, 0, 0.0602]], "relaxed_in": "r²SCAN", "starting_structure": "a calculated one from the Alexandria database"}, "ground_state": {"method": "r²SCAN", "program": "dft", "energy_above_hull_meV_per_atom": 9, "band_gap_eV": 1.91, "magnetic_order": "none"}, "run_times": {"this_property": ["HSE06 single point (8 atoms, 64 k-points): 17 s on 16 vCPUs (AMD EPYC).", "r²SCAN+SOC single point with band energies (8 atoms, 49 k-points, with a search for the band edges): 83 s on 16 vCPUs (Intel Xeon).", "HSE06+SOC single point (8 atoms, 64 k-points): 2.1 min on 16 vCPUs (AMD EPYC).", "Together these used 61 vCPU-minutes."]}}